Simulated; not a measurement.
{"formula": "VSbTe4", "space_group": "C2/m", "property": "relaxed structure and formation energy", "method": {"name": "r²SCAN+rVV10", "program": "dft", "known_error": "On layered crystals in our tests, it missed measured formation enthalpies by 0.08 eV per atom and volumes by 1.9% on average. Its competing phases and elements may have used any of our builds. Put on one zero, their energies agreed within 0.13 meV per atom in nine of ten, but about one magnetic run in fifty ended in another state."}, "notes": ["A learned potential took the relaxation's first steps, and DFT finished it. No distortion of lower symmetry was looked for, except any that an order of spins or orbitals brings, so the crystal may be unstable against one.", "The values with spin–orbit coupling rest on a further run, with no atom moved and the spins started along c. All the others leave it out.", "The hull is built from a list of measured and predicted phases of these elements, in the same method. Most of those were relaxed by a learned potential and then loosely by DFT, which in a few left the potential's cell as it was.", "In our tests the cohesive energies of 22 transition metals missed by 0.4 eV per atom on average, and a compound carries its elements' errors in proportion.", "The states at the Fermi level are averaged over about 0.1 eV.", "A label such as Te1 counts that element's sites, in the structure's order.", "The formation energy is relative to bcc V, rhombohedral Sb and trigonal Te.", "Our list of phases has no other structure of this formula, so none was compared.", "r²SCAN+rVV10 can give a metal moments that are too large, or that the real one lacks, and can choose the wrong order."], "caution": "Some of these results are doubtful; see the notes after them.", "values": {"formation_energy_eV_per_atom": -0.238, "energy_above_hull_meV_per_atom": 88, "cohesive_energy_eV_per_atom": 3.2, "band_gap_eV": 0.0, "states_at_fermi_level_per_eV_per_atom": 0.37, "unenhanced_sommerfeld_coefficient_mJ_per_K2_per_mol_of_atoms": 0.88, "density_g_per_cm3": 6.31, "volume_Å3_per_atom": 29.98, "magnetic_order": "ferromagnetic", "kind_of_order_is_decided_in_this_method": false, "net_moment_μB_per_formula_unit": 1.49, "formation_energy_with_spin_orbit_eV_per_atom": -0.24, "band_gap_with_spin_orbit_eV": 0.0, "states_at_fermi_level_with_spin_orbit_per_eV_per_atom": 0.38, "dimensions_of_bonding": 2, "is_polar": false, "nearest_neighbours_Å": {"V–Te": 2.74, "Sb–Te": 2.95}, "neighbours": {"V": "6 Te (4 at 2.74 and 2 at 2.75 Å) [VTe₆ octahedron]", "Sb": "6 Te (4 at 2.95 and 2 at 2.96 Å) [SbTe₆ octahedron, angles 80 to 100°]", "Te1": "1 V at 2.75 Å and 2 Sb at 2.95 Å", "Te2": "2 V at 2.74 Å and 1 Sb at 2.96 Å"}, "shortest_distances_of_other_pairs_Å": {"V–V": 3.78, "Sb–Sb": 3.78}, "lowest_mixture_of_other_formulas": [{"formula": "VTe2", "space_group": "Pa-3", "share_of_atoms": 0.5, "formation_energy_eV_per_atom": -0.547, "structure_is_by_analogy": true}, {"formula": "Sb2Te3", "space_group": "R-3m", "share_of_atoms": 0.417, "formation_energy_eV_per_atom": -0.128, "structure_is_from": "the Materials Project"}, {"formula": "Te", "share_of_atoms": 0.083}], "energy_above_that_mixture_meV_per_atom": 88}, "structure": {"cell": {"a": 13.264, "b": 3.783, "c": 7.26, "beta": 99.1}, "sites": [["V", "2a", 0, 0, 0], ["Sb", "2d", 0, 0.5, 0.5], ["Te", "4i", 0.1304, 0, 0.3342], ["Te", "4i", 0.3765, 0, 0.1233]], "relaxed_in": "r²SCAN+rVV10", "before_relaxation": {"source": "a calculated one from the Alexandria database", "space_group": "C2/m", "cell": {"a": 13.515, "b": 3.786, "c": 7.407, "beta": 98.57}, "sites": [["V", "2a", 0, 0, 0], ["Sb", "2d", 0, 0.5, 0.5], ["Te", "4i", 0.1272, 0, 0.3191], ["Te", "4i", 0.3798, 0, 0.1245]]}}, "notes_on_the_results": {"notes": ["Through its 6 Te, V shares edges with 2 V and 4 Sb. Through its 6 Te, Sb shares edges with 4 V and 2 Sb.", "The strongest bonds, judged by their lengths, form layers, and the shortest contact between those is Te–Te at 3.82 Å.", "The magnetic order is undecided, since the lowest states are too close to rank with confidence."]}, "run_times": {"relaxation_and_ground_state": ["The learned potential PET-OMat, first guess at the structure, which DFT may not use (6 atoms): 8 s on 4 vCPUs (AMD EPYC).", "r²SCAN+rVV10 single point, 2 runs (6 atoms): 11 s (60 k-points, spin-polarised) and 11 s (270 k-points, light settings) on 4 vCPUs (AMD EPYC).", "r²SCAN+rVV10 single point, 11 runs (spin-polarised, light settings): from 6 s (6 atoms, 288 k-points) to 24 s (24 atoms, 90 k-points) on 16 vCPUs (AMD EPYC), summing to 2.0 min.", "r²SCAN+rVV10 relaxation, 4 runs (spin-polarised): from 24 s (6 atoms, 225 k-points, 8 steps) to 58 s (12 atoms, 270 k-points, 3 steps) on 16 vCPUs (AMD EPYC), summing to 2.7 min.", "r²SCAN+rVV10 single point with band energies (6 atoms, 540 k-points, bands at 366 k-points, spin-polarised): 21 s on 16 vCPUs (AMD EPYC).", "r²SCAN+rVV10 single point with density of states (6 atoms, 108 k-points, 864-point k-mesh for the density of states, spin-polarised): 14 s on 16 vCPUs (AMD EPYC).", "r²SCAN+rVV10+SOC single point with density of states (6 atoms, 108 k-points, 864-point k-mesh for the density of states): 41 s on 16 vCPUs (AMD EPYC).", "Together these used 98 vCPU-minutes."]}}